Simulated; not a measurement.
{"formula": "Cs3SbS3", "space_group": "P2_13", "property": "electric field gradients and quadrupole couplings", "method": {"name": "r²SCAN+rVV10", "program": "dft", "known_error": "In our tests on 74 crystals, 83 quadrupole couplings of various elements lay typically 10% from the measured ones, and within 25% four times in five, though small ones can be far off."}, "notes": ["The gradients are for atoms at rest. Vzz is the tensor's principal value of largest size. A coupling is the size of eQVzz/h, for the isotope's tabulated quadrupole moment Q (Stone, IAEA, INDC(NDS)-0833, 2021). A site's number counts its element's sites in the structure's order.", "Spin–orbit coupling is left out, which can move the gradients at and beside Sb. In our tests it moved some heavy elements' by next to nothing, and Bi's in Bi₂Se₃ by over half.", "The remaining notes are on the crystal's structure and ground state.", "The gap in r²SCAN+rVV10 is typically 20 to 30% too narrow, by our tests."], "caution": "The crystal's structure or ground state is in some doubt; see the notes after the results.", "values": {"sites": {"Cs1": {"Vzz_1e21_V_per_m2": -6.1, "asymmetry": 0.0, "isotope": "133Cs", "quadrupole_coupling_size_MHz": 0.506, "highest_NQR_line_MHz": 0.108}, "Cs2": {"Vzz_1e21_V_per_m2": 4.51, "asymmetry": 0.0, "isotope": "133Cs", "quadrupole_coupling_size_MHz": 0.374, "highest_NQR_line_MHz": 0.08}, "Cs3": {"Vzz_1e21_V_per_m2": -1.43, "asymmetry": 0.0, "isotope": "133Cs", "quadrupole_coupling_size_MHz": 0.119, "highest_NQR_line_MHz": 0.025}, "Sb": {"Vzz_1e21_V_per_m2": -26.3, "asymmetry": 0.0, "Vzz_axis": "along ⟨111⟩", "isotope": "121Sb", "quadrupole_coupling_size_MHz": 345, "highest_NQR_line_MHz": 104}, "S": {"Vzz_1e21_V_per_m2": 14.8, "asymmetry": 0.11, "isotope": "33S", "quadrupole_coupling_size_MHz": 24.8, "highest_NQR_line_MHz": 12.4}}}, "structure": {"cell": {"a": 10.214}, "sites": [["Cs", "4a", 0.0595, 0.0595, 0.0595], ["Cs", "4a", 0.5636, 0.5636, 0.5636], ["Cs", "4a", 0.8197, 0.8197, 0.8197], ["Sb", "4a", 0.279, 0.279, 0.279], ["S", "12b", 0.0515, 0.2582, 0.3467]], "relaxed_in": "r²SCAN+rVV10", "starting_structure": "a calculated one from the Materials Project"}, "ground_state": {"method": "r²SCAN+rVV10", "program": "dft", "energy_above_hull_meV_per_atom": 0, "magnetic_order": "none"}, "notes_on_the_results": {"notes": ["Among the atoms of Sb, Vzz lies along 4 different directions.", "By Löwdin's projections, Sb's p orbital along the axis of Vzz holds 1.09 electrons, and the two across it 0.76 each on average. These counts move charge from anions to cations, so they compare only between sites with like neighbours, and to about 0.03 electron. In our tests such counts followed large changes of a gradient, but not always those of about 10%.", "The remaining notes are on the crystal's structure and ground state.", "Learned potentials relaxed some other structures of this formula and put them higher, and DFT didn't calculate them, so one may still be lower."]}, "run_times": {"this_property": ["r²SCAN+rVV10 single point with electric field gradients (28 atoms, 54 k-points): 20 s on 16 vCPUs (AMD EPYC).", "r²SCAN+rVV10 single point (28 atoms, 54 k-points): 39 s on 16 vCPUs (AMD EPYC).", "Together these used 16 vCPU-minutes."]}}